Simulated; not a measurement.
{"formula": "BaSr2(BO3)2", "space_group": "C2/m", "property": "orbital make-up of the electronic states", "method": {"name": "r²SCAN, with Löwdin's projections of the states", "program": "our DFT code", "known_error": "In our tests on 61 crystals, our DFT code and VASP agreed within 0.05 eV on a centre and 1 point on a share nine times in ten, but another choice of orbitals often changes a share by 10 to 60% of itself, and typically moves a centre by 0.1 eV, or by 0.3 for an early metal's d and 0.7 for a metal's p."}, "notes": ["Our DFT code projects the states on free atoms' orbitals, made orthogonal by Löwdin's method, and our own script averages over energy, so counts and shares are approximate.", "A shell's centre is the mean energy of the middle 80% of its filled states, over all its element's atoms, and its marks are the means around their 10% and 90% points. Its count includes its share of the bonds, so a formally empty shell has one too.", "What a shell has below the lowest energy that is counted, as in the 2s bands of N, O and F, is left out, so its count can be short.", "Energies are from the valence-band top, and states are counted down to −12 eV, or −17 for Ba 5p. A shell may have gaps between its marks, so its centre is a mean and needn't be a level. Weight in a distant band can pull a mark far out, and the centre too.", "The shares of the highest filled and the lowest empty state are means over any states that are degenerate with them. Those within 0.3 eV can differ, since a flatter band nearby can outweigh that state.", "The rest of the states lies in shells that aren't named, such as most elements' outer s, or in no orbital, as between the atoms. At the lowest empty state it is so large that the named shells are a poor description. Most metals' empty p shells aren't projected on, so their neighbours' counts and shares take in part of that weight.", "The empty d shells of Ba and Sr are projected on for the shares, and not for the counts.", "The d shells of Ba and Sr are wide enough to take in part of the neighbours' states, so their weight in the filled states can be too high.", "These states are calculated without spin–orbit coupling, which would split Ba 5p.", "The remaining notes are on the crystal's structure and ground state.", "The gap in r²SCAN is typically 20 to 30% too narrow, by our tests."], "structure": {"cell": {"a": 9.291, "b": 5.22, "c": 7.218, "beta": 114.16}, "sites": [["Ba", "2a", 0, 0, 0], ["Sr", "4i", 0.1903, 0, 0.6456], ["B", "4i", 0.4722, 0, 0.2818], ["O", "4i", 0.3122, 0, 0.1721], ["O", "8j", 0.057, 0.2728, 0.3331]], "relaxed_in": "r²SCAN", "starting_structure": "a calculated one from the Alexandria database"}, "values": {"filled_shells": {"Ba 5p": {"electrons_per_atom": 5.9, "centre_eV": -10.85, "lower_mark_eV": -11.0, "upper_mark_eV": -9.1}, "B 2p": {"electrons_per_atom": 1.1, "centre_eV": -4.05, "lower_mark_eV": -4.7, "upper_mark_eV": -3.0}, "O 2p": {"electrons_per_atom": 5.1, "centre_eV": -2.4, "lower_mark_eV": -5.0, "upper_mark_eV": -0.6}}, "shares_within_0.3_eV_of_the_valence_band_top_percent": {"O 2p": 95, "Sr 4d": 3, "Ba 5d": 1, "the rest": 2}, "shares_within_0.3_eV_of_the_conduction_band_bottom_percent": {"Ba 5d": 37, "Sr 4d": 17, "O 2p": 8, "B 2p": 1, "the rest": 37}, "shares_of_the_highest_filled_state_percent": {"O 2p": 98, "the rest": 1}, "shares_of_the_lowest_empty_state_percent": {"Ba 5d": 34, "Sr 4d": 15, "O 2p": 6, "B 2p": 1, "the rest": 44}}, "ground_state": {"method": "r²SCAN", "program": "our DFT code", "energy_above_hull_meV_per_atom": 84, "magnetic_order": "none"}, "notes_on_the_results": {"notes": ["The highest energy at which Ba 5p holds most of the states is −10.58 eV, and the next band begins 4.60 eV above that."]}, "run_times": {"this_property": ["Our DFT code, r²SCAN single point with density of states, 2 runs (11 atoms, 144 k-points, 1,521-point k-mesh for the density of states): 18 to 22 s each on 16 vCPUs (AMD EPYC).", "Of these, the runs added for the analysis of the shells (methods run: r²SCAN) used 4.8 vCPU-minutes.", "Of these, the runs added for the analysis of the band edges (methods run: r²SCAN) used 5.9 vCPU-minutes.", "A calculation may also rest on runs that weren't added for it."]}}